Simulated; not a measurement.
{"formula": "Ca2ZnP2", "space_group": "Cmc2_1", "property": "infrared spectrum", "method": {"name": "r²SCAN, from the harmonic vibrations at Γ and the Born charges", "program": "dft", "known_error": "In our tests of r²SCAN on 200 measured infrared and Raman lines of 41 crystals, half of the frequencies were within 1.6% and nine in ten within 7%, soft ones worst, but no intensity was compared with a measurement."}, "notes": ["By symmetry, the optical modes are 5A2, seen in Raman spectra alone; and 9A1 + 4B1 + 9B2, seen in both Raman and infrared spectra.", "Only a few kinds of bond are examined in naming a mode's motion, so it may also stretch others.", "The lines are at their harmonic, transverse frequencies. Stability away from Γ wasn't calculated. Intensities are areas, averaged over directions and for a mole of the formula as it's written. A relative one has the largest as 100, and is null where symmetry forbids the line. Brackets give the direction of the field that is absorbed. Only the main shares of the kinetic energy are given.", "The remaining notes are on the crystal's structure and ground state.", "The gap in r²SCAN is typically 20 to 30% too narrow, by our tests."], "caution": "Some of these results are doubtful; see the notes after them.", "values": {"infrared_active_lines": 22, "strongest_line_cm-1": 264, "its_intensity_km_per_mol": 657, "total_intensity_km_per_mol": 2685, "highest_polar_longitudinal_frequency_cm-1": 353, "lines": [{"frequency_cm-1": 98, "symmetry": "B2 (∥ b)", "relative_intensity": 2, "raman_active": true, "kinetic_energy": "Zn 80%"}, {"frequency_cm-1": 100, "symmetry": "A1 (∥ c)", "relative_intensity": 3, "raman_active": true, "kinetic_energy": "Zn 85%"}, {"frequency_cm-1": 115, "symmetry": "A2", "relative_intensity": null, "raman_active": true, "kinetic_energy": "Zn 52%, Ca 26%, P 21%"}, {"frequency_cm-1": 118, "symmetry": "A1 (∥ c)", "relative_intensity": 0, "raman_active": true, "kinetic_energy": "Ca 51%, Zn 40%"}, {"frequency_cm-1": 139, "symmetry": "A1 (∥ c)", "relative_intensity": 0, "raman_active": true, "kinetic_energy": "Ca 64%, P 33%"}, {"frequency_cm-1": 140, "symmetry": "B1 (∥ a)", "relative_intensity": 2, "raman_active": true, "kinetic_energy": "Ca 90%"}, {"frequency_cm-1": 142, "symmetry": "A2", "relative_intensity": null, "raman_active": true, "kinetic_energy": "Ca 70%, Zn 26%"}, {"frequency_cm-1": 150, "symmetry": "B2 (∥ b)", "relative_intensity": 0, "raman_active": true, "kinetic_energy": "Ca 67%, Zn 28%"}, {"frequency_cm-1": 159, "symmetry": "A1 (∥ c)", "relative_intensity": 3, "raman_active": true, "kinetic_energy": "Ca 79%, P 19%"}, {"frequency_cm-1": 164, "symmetry": "B1 (∥ a)", "relative_intensity": 0, "raman_active": true, "kinetic_energy": "Zn 45%, Ca 29%, P 26%"}, {"frequency_cm-1": 167, "symmetry": "B2 (∥ b)", "relative_intensity": 2, "raman_active": true, "kinetic_energy": "Ca 39%, P 31%, Zn 30%"}, {"frequency_cm-1": 188, "symmetry": "A2", "relative_intensity": null, "raman_active": true, "kinetic_energy": "Ca 95%"}, {"frequency_cm-1": 200, "symmetry": "A1 (∥ c)", "relative_intensity": 0, "raman_active": true, "kinetic_energy": "Ca 62%, Zn 25%"}, {"frequency_cm-1": 211, "symmetry": "B2 (∥ b)", "relative_intensity": 81, "raman_active": true, "kinetic_energy": "Ca 60%, P 39%"}, {"frequency_cm-1": 229, "symmetry": "B2 (∥ b)", "relative_intensity": 15, "raman_active": true, "kinetic_energy": "Ca 40%, P 39%, Zn 21%", "motion": "stretches Zn–P"}, {"frequency_cm-1": 235, "symmetry": "A2", "relative_intensity": null, "raman_active": true, "kinetic_energy": "P 95%"}, {"frequency_cm-1": 238, "symmetry": "A1 (∥ c)", "relative_intensity": 58, "raman_active": true, "kinetic_energy": "P 69%, Ca 30%"}, {"frequency_cm-1": 243, "symmetry": "A1 (∥ c)", "relative_intensity": 55, "raman_active": true, "kinetic_energy": "P 62%, Ca 32%"}, {"frequency_cm-1": 253, "symmetry": "B2 (∥ b)", "relative_intensity": 11, "raman_active": true, "kinetic_energy": "Ca 57%, P 39%"}, {"frequency_cm-1": 262, "symmetry": "A1 (∥ c)", "relative_intensity": 6, "raman_active": true, "kinetic_energy": "P 80%, Ca 19%", "motion": "stretches Zn–P"}, {"frequency_cm-1": 264, "symmetry": "B1 (∥ a)", "relative_intensity": 100, "raman_active": true, "kinetic_energy": "P 63%, Ca 37%"}, {"frequency_cm-1": 271, "symmetry": "B2 (∥ b)", "relative_intensity": 19, "raman_active": true, "kinetic_energy": "P 56%, Ca 43%"}, {"frequency_cm-1": 283, "symmetry": "B2 (∥ b)", "relative_intensity": 1, "raman_active": true, "kinetic_energy": "P 87%"}, {"frequency_cm-1": 288, "symmetry": "B1 (∥ a)", "relative_intensity": 42, "raman_active": true, "kinetic_energy": "P 76%, Zn 18%", "motion": "stretches Zn–P"}, {"frequency_cm-1": 288, "symmetry": "A2", "relative_intensity": null, "raman_active": true, "kinetic_energy": "P 77%, Zn 19%", "motion": "stretches Zn–P"}, {"frequency_cm-1": 298, "symmetry": "B2 (∥ b)", "relative_intensity": 5, "raman_active": true, "kinetic_energy": "P 68%, Ca 31%"}, {"frequency_cm-1": 302, "symmetry": "A1 (∥ c)", "relative_intensity": 3, "raman_active": true, "kinetic_energy": "P 77%, Ca 16%"}]}, "structure": {"cell": {"a": 4.064, "b": 15.467, "c": 6.993}, "sites": [["Ca", "4a", 0, 0.0326, 0], ["Ca", "4a", 0, 0.2041, 0.333], ["Zn", "4a", 0, 0.4054, 0.1513], ["P", "4a", 0, 0.1695, 0.7367], ["P", "4a", 0, 0.4379, 0.7944]], "relaxed_in": "r²SCAN", "starting_structure": "a calculated one, made by putting other elements into a structure from the Materials Project or the Crystallography Open Database and relaxing it with the learned potential PET-OMat"}, "ground_state": {"method": "r²SCAN", "program": "dft", "energy_above_hull_meV_per_atom": 0, "magnetic_order": "none"}, "notes_on_the_results": {"notes": ["The second strongest line, at 211 cm⁻¹, is 81% as strong as the strongest, so a small error could make them change places.", "The Born charges, as means over directions and each element's atoms, are 2.24 for Ca, 1.63 for Zn and −3.05 for P. A line's dipole needn't follow from the mean Born charges, since their principal values run from 1.41 to 3.35 for Ca."]}, "run_times": {"this_property": ["r²SCAN DFPT Γ-point phonons, permittivity and Born charges with their ground state (10 atoms, 80 k-points, further k-points of its own for the field's response): 70 s on 16 vCPUs (AMD EPYC)."]}}